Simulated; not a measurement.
{"material": "amorphous SiO₂/largely crystalline HfO₂ with an oxide layer of 75% V and 25% Be", "family": "dipole layers between amorphous silica and largely crystalline hafnia", "design": {"dopant": "Be", "codopant": "V", "share": 75}, "added_cations_1e14_per_cm2": {"Be": 1.81, "V": 5.44}, "method": "Learned potentials made this structure. NEP89 quenched the two films, and PET-MAD relaxed them, and then, with every mass set to 25 u, melted the middle of the stack at 5000 K, held it at 3200 K for 4.5 ps, cooled it to 1400 K in 9 ps and then to 100 K, and relaxed it. r²SCAN at 500 eV (PAW, Γ point, dipole correction) then relaxed it for up to 12 steps, towards 0.12 eV/Å. Atoms tagged 0 stayed where the potentials put them, and those tagged 2 moved as one body. The undoped stacks' and crystalline oxides' values were calculated beforehand in the DFT code, with the same PAW files. A threshold shift is the vacuum step of a blank, which is the same stack with a layer of HfO₂, less this stack's.", "check_against_measurements": "This method missed its check: for six elements, differences between mean shifts were 0.32 V off, where 0.25 was allowed and predicting no change gives 0.44. That supports a large change's direction, and not its size. The other quantities are unchecked. No measured shift was compared for Be. No measured shift was compared for V.", "limits": "There is no silicon channel, gate metal or fixed charge, and the layer was put at the interface by hand. The potentials have no explicit long-range electrostatics. PET-MAD's energies favour large dipoles more than r²SCAN's do, so it probably exaggerates differences between layers. The slab's free faces can set its gap. The melt's height is fixed by an assumed volume for each oxide, which the added thickness mostly repeats.", "note": "This is one small glass. Its step scatters from glass to glass by 0.6 to 1.2 V, depending on the layer, so only the mean of many is a prediction. A state's shares are as the DFT code divides it among the atoms, and another division would give other shares.", "zero_of_the_shifts": "The blank only adds HfO₂ to HfO₂, which should shift nothing, yet its vacuum step lies 0.26 ± 0.05 V from that of the stack with no layer, for an unknown cause. So the zero of these shifts is unsure by about that much, and those from the blank were mostly more negative than the measured ones.", "threshold_shift_of_all_cells_V": {"mean": 0.0, "standard_error": 0.072, "cells": 127, "mean_from_the_stack_with_no_layer": 0.265}, "r2SCAN": {"vacuum_step_hafnia_less_silica_eV": -1.073, "slab_gap_eV": 1.73, "highest_filled_state_shares": {"O": 0.95, "Si": 0.0, "Hf": 0.05, "Be": 0.0, "V": 0.0}, "lowest_empty_state_shares": {"O": 0.21, "Si": 0.02, "Hf": 0.0, "Be": 0.0, "V": 0.77}, "threshold_shift_V": -0.752, "largest_force_left_eV_per_angstrom": 0.102, "dopants": {"Be": {"effective_coordination_number": 3.82, "oxygen_bond_angstrom": 1.658, "share_of_its_oxygens_on_Si": 0.0, "share_of_its_oxygens_on_Hf": 0.75}, "V": {"effective_coordination_number": 3.82, "oxygen_bond_angstrom": 1.722, "share_of_its_oxygens_on_Si": 0.27, "share_of_its_oxygens_on_Hf": 0.41}}, "Si_O_Si_bridges": 44, "oxygens_on_one_Si": 8, "O_O_bonds": 0}, "structure_from_the_learned_potentials": {"cell_angstrom": [10.5, 10.5, 29.0], "elements": "O Si O O O O O O Si Si O O O Si O O O Si O O Si O O O Si Si O Si Si Si Si O O O O O O Si Si O Si O Si O O O O O Si Si O O O Si O O O Si O O Si O Si O O Si Si O O O O O Hf O O O Hf O O O O O O O O O Hf O Hf O O O O O O O Hf O O O O O Hf O Hf O O O Hf O Hf Hf Hf O O O Hf O Hf Hf O O O Hf Hf O Hf O Hf O O Hf O O O Hf O Hf Hf Hf O Hf O O Be Be O O O V O V O O V O O O O O O O V O V O O O V", "tags": "1100001100011111010100011011000110001000100101011100010010010101011010002121112222112222121221221112211112122222121211112112212221221111121221111111111111111111111111111", "positions_angstrom": [[9.482, 3.194, 12.064], [0.653, 1.329, 9.12], [7.84, 9.416, 5.542], [8.157, 5.403, 7.331], [1.144, 0.239, 5.789], [3.814, 4.537, 5.529], [6.599, 8.775, 10.389], [6.921, 0.835, 9.512], [5.002, 1.686, 6.064], [2.759, 5.348, 6.492], [5.724, 2.92, 5.318], [3.83, 1.604, 11.72], [4.558, 10.303, 9.8], [4.127, 0.038, 11.353], [5.875, 2.852, 12.747], [4.81, 7.271, 11.726], [7.448, 3.324, 8.84], [6.348, 4.217, 13.519], [1.737, 1.59, 7.911], [2.82, 9.678, 11.715], [8.158, 5.497, 5.704], [0.932, 2.723, 5.591], [3.029, 6.828, 5.91], [9.322, 4.825, 9.793], [10.47, 8.103, 11.386], [9.995, 9.21, 8.594], [9.746, 8.461, 10.002], [10.246, 3.879, 10.765], [6.322, 9.556, 6.108], [4.019, 7.942, 6.526], [8.679, 4.283, 8.382], [5.404, 5.67, 9.821], [6.428, 5.326, 12.308], [1.177, 5.092, 6.391], [6.14, 9.698, 7.726], [0.122, 8.522, 5.546], [1.559, 0.881, 13.24], [4.744, 5.787, 8.388], [5.435, 4.437, 5.773], [9.903, 0.354, 8.644], [5.124, 5.711, 11.417], [5.652, 0.36, 5.448], [0.051, 3.935, 6.169], [0.289, 3.926, 16.965], [9.838, 3.474, 7.563], [5.289, 2.851, 10.059], [8.956, 8.503, 7.582], [1.301, 0.619, 10.416], [1.433, 10.474, 11.878], [6.278, 2.229, 8.954], [4.578, 7.365, 7.963], [5.369, 8.294, 5.694], [9.338, 4.465, 5.215], [5.941, 8.467, 11.901], [8.583, 6.984, 5.304], [2.973, 9.179, 6.435], [0.2, 2.704, 9.798], [1.333, 9.26, 6.393], [5.412, 1.902, 7.61], [4.085, 4.449, 11.692], [9.041, 8.372, 5.96], [5.282, 9.908, 12.294], [1.845, 1.586, 6.291], [6.832, 8.069, 13.181], [5.596, 4.886, 7.335], [4.746, 2.933, 11.57], [6.09, 9.938, 9.332], [3.397, 1.702, 5.882], [0.188, 9.494, 12.174], [3.217, 5.222, 8.075], [0.969, 8.95, 7.949], [6.674, 5.241, 5.074], [6.412, 7.759, 23.499], [3.146, 6.371, 17.861], [10.368, 6.02, 23.873], [3.75, 5.758, 20.288], [1.447, 5.672, 16.979], [6.398, 2.544, 19.639], [2.31, 9.516, 23.92], [5.115, 9.508, 23.869], [2.629, 4.261, 22.096], [10.409, 4.272, 21.91], [2.23, 6.524, 13.511], [8.415, 4.128, 18.204], [2.311, 6.01, 23.914], [7.884, 0.762, 22.108], [6.41, 0.759, 23.496], [7.556, 9.513, 23.926], [10.096, 4.232, 19.603], [10.415, 0.763, 21.913], [9.973, 6.709, 17.647], [10.361, 2.524, 23.863], [2.634, 0.761, 22.105], [1.738, 7.628, 19.491], [5.165, 7.753, 21.911], [7.887, 7.766, 22.115], [10.273, 8.501, 16.341], [6.52, 5.836, 19.622], [3.685, 9.711, 20.134], [5.158, 4.258, 21.903], [2.304, 2.515, 23.915], [2.77, 4.813, 15.858], [5.113, 0.853, 19.828], [2.859, 9.386, 17.563], [5.074, 4.284, 19.788], [10.417, 7.777, 21.92], [8.006, 7.861, 18.967], [7.881, 4.267, 22.103], [3.749, 6.01, 22.386], [7.552, 2.512, 23.914], [8.999, 6.016, 22.399], [1.161, 4.265, 23.493], [4.543, 5.521, 16.281], [5.164, 0.755, 21.908], [9.331, 9.527, 20.377], [5.114, 6.004, 23.865], [6.297, 7.986, 20.034], [5.386, 4.171, 17.748], [10.153, 7.861, 19.6], [6.536, 7.981, 15.149], [5.11, 2.511, 23.862], [9.45, 2.435, 20.204], [6.469, 9.922, 20.068], [1.167, 7.766, 23.503], [1.161, 0.765, 23.497], [1.384, 7.359, 15.811], [3.75, 9.512, 22.392], [7.557, 6.009, 23.924], [8.994, 2.516, 22.389], [4.948, 8.026, 18.62], [10.366, 9.524, 23.884], [3.745, 2.512, 22.385], [3.946, 2.557, 20.265], [9.327, 5.971, 20.202], [6.62, 6.433, 16.537], [6.972, 2.677, 17.739], [6.058, 9.771, 15.801], [6.407, 4.26, 23.491], [9.541, 0.644, 19.162], [9.003, 9.516, 22.404], [2.635, 7.764, 22.108], [7.843, 6.102, 18.06], [1.345, 5.0, 19.079], [8.487, 8.245, 15.617], [2.798, 7.557, 14.796], [2.524, 6.07, 19.368], [0.646, 10.264, 15.609], [3.841, 0.797, 15.201], [8.116, 1.082, 17.956], [1.039, 6.125, 12.448], [6.369, 2.048, 15.798], [2.103, 0.181, 14.778], [9.766, 2.339, 14.98], [10.291, 9.344, 18.135], [0.422, 2.311, 16.437], [1.007, 4.648, 11.448], [5.4, 4.638, 14.713], [0.028, 4.818, 13.952], [0.417, 1.487, 17.961], [9.937, 7.004, 12.489], [5.121, 1.051, 17.783], [1.871, 2.093, 15.752], [5.296, 0.769, 16.079], [2.616, 9.168, 14.398], [3.258, 8.512, 18.822], [1.376, 7.279, 11.13], [4.382, 7.291, 15.253], [7.864, 4.121, 14.127], [9.474, 3.58, 13.789]]}, "structure_after_r2SCAN": {"cell_angstrom": [10.5, 10.5, 29.0], "elements": "O Si O O O O O O Si Si O O O Si O O O Si O O Si O O O Si Si O Si Si Si Si O O O O O O Si Si O Si O Si O O O O O Si Si O O O Si O O O Si O O Si O Si O O Si Si O O O O O Hf O O O Hf O O O O O O O O O Hf O Hf O O O O O O O Hf O O O O O Hf O Hf O O O Hf O Hf Hf Hf O O O Hf O Hf Hf O O O Hf Hf O Hf O Hf O O Hf O O O Hf O Hf Hf Hf O Hf O O Be Be O O O V O V O O V O O O O O O O V O V O O O V", "tags": "1100001100011111010100011011000110001000100101011100010010010101011010002121112222112222121221221112211112122222121211112112212221221111121221111111111111111111111111111", "positions_angstrom": [[9.48, 3.278, 12.035], [0.652, 1.327, 9.106], [7.84, 9.416, 5.542], [8.157, 5.403, 7.331], [1.144, 0.239, 5.789], [3.814, 4.537, 5.529], [6.59, 8.774, 10.328], [6.914, 0.847, 9.513], [5.002, 1.686, 6.064], [2.759, 5.348, 6.492], [5.724, 2.92, 5.318], [3.87, 1.619, 11.734], [4.548, 10.323, 9.788], [4.136, 0.057, 11.347], [5.938, 2.896, 12.706], [4.806, 7.281, 11.687], [7.448, 3.324, 8.84], [6.382, 4.286, 13.455], [1.737, 1.59, 7.911], [2.826, 9.704, 11.718], [8.158, 5.497, 5.704], [0.932, 2.723, 5.591], [3.029, 6.828, 5.91], [9.339, 4.846, 9.77], [10.439, 8.153, 11.381], [9.995, 9.21, 8.594], [9.697, 8.504, 10.008], [10.273, 3.908, 10.729], [6.322, 9.556, 6.108], [4.019, 7.942, 6.526], [8.679, 4.283, 8.382], [5.428, 5.668, 9.8], [6.488, 5.352, 12.213], [1.177, 5.092, 6.391], [6.14, 9.698, 7.726], [0.122, 8.522, 5.546], [1.542, 1.016, 13.128], [4.744, 5.787, 8.388], [5.435, 4.437, 5.773], [9.903, 0.354, 8.644], [5.146, 5.725, 11.387], [5.652, 0.36, 5.448], [0.051, 3.935, 6.169], [0.239, 4.074, 16.77], [9.838, 3.474, 7.563], [5.276, 2.865, 10.04], [8.956, 8.503, 7.582], [1.344, 0.6, 10.36], [1.441, 10.508, 11.843], [6.273, 2.238, 8.951], [4.578, 7.365, 7.963], [5.369, 8.294, 5.694], [9.338, 4.465, 5.215], [5.948, 8.467, 11.828], [8.583, 6.984, 5.304], [2.973, 9.179, 6.435], [0.202, 2.695, 9.801], [1.333, 9.26, 6.393], [5.412, 1.902, 7.61], [4.111, 4.471, 11.69], [9.041, 8.372, 5.96], [5.299, 9.902, 12.256], [1.845, 1.586, 6.291], [6.89, 8.075, 13.059], [5.596, 4.886, 7.335], [4.772, 2.955, 11.563], [6.078, 9.959, 9.316], [3.397, 1.702, 5.882], [0.194, 9.542, 12.165], [3.217, 5.222, 8.075], [0.969, 8.95, 7.949], [6.674, 5.241, 5.074], [6.291, 8.01, 23.252], [3.072, 6.576, 17.623], [10.247, 6.271, 23.625], [3.656, 6.012, 20.042], [1.373, 5.849, 16.749], [6.312, 2.773, 19.423], [2.189, 9.768, 23.672], [4.994, 9.759, 23.621], [2.508, 4.512, 21.848], [10.288, 4.523, 21.662], [2.256, 6.608, 13.393], [8.364, 4.367, 17.986], [2.19, 6.262, 23.666], [7.764, 1.013, 21.861], [6.29, 1.011, 23.248], [7.436, 9.764, 23.678], [10.029, 4.475, 19.41], [10.294, 1.014, 21.665], [9.913, 6.946, 17.432], [10.24, 2.775, 23.616], [2.513, 1.012, 21.857], [1.671, 7.876, 19.232], [5.044, 8.004, 21.663], [7.766, 8.017, 21.867], [10.232, 8.712, 16.157], [6.43, 6.078, 19.401], [3.561, 9.976, 19.866], [5.037, 4.509, 21.655], [2.184, 2.767, 23.667], [2.702, 4.981, 15.655], [5.02, 1.104, 19.589], [2.794, 9.617, 17.287], [4.972, 4.526, 19.554], [10.296, 8.028, 21.672], [7.92, 8.109, 18.74], [7.76, 4.518, 21.855], [3.628, 6.262, 22.138], [7.431, 2.764, 23.667], [8.878, 6.267, 22.151], [1.04, 4.516, 23.245], [4.473, 5.698, 16.085], [5.043, 1.006, 21.66], [9.22, 9.758, 20.144], [4.993, 6.255, 23.617], [6.212, 8.231, 19.809], [5.326, 4.373, 17.533], [10.061, 8.106, 19.38], [6.514, 8.155, 15.004], [4.989, 2.762, 23.614], [9.34, 2.697, 19.987], [6.362, 10.164, 19.849], [1.046, 8.017, 23.255], [1.04, 1.016, 23.25], [1.317, 7.554, 15.597], [3.629, 9.763, 22.144], [7.436, 6.26, 23.676], [8.873, 2.768, 22.142], [4.864, 8.266, 18.384], [10.246, 9.775, 23.636], [3.624, 2.763, 22.137], [3.843, 2.805, 20.012], [9.222, 6.212, 19.953], [6.554, 6.622, 16.357], [6.946, 2.916, 17.544], [6.027, 9.972, 15.586], [6.286, 4.512, 23.243], [9.522, 0.89, 19.005], [8.882, 9.768, 22.156], [2.514, 8.015, 21.86], [7.788, 6.332, 17.874], [1.266, 5.246, 18.861], [8.445, 8.46, 15.453], [2.771, 7.749, 14.658], [2.44, 6.321, 19.114], [0.628, 10.506, 15.498], [3.871, 1.05, 14.947], [8.15, 1.363, 17.746], [1.031, 6.153, 12.405], [6.415, 2.252, 15.596], [2.111, 0.385, 14.683], [9.794, 2.43, 14.853], [10.232, 9.576, 17.936], [0.452, 2.441, 16.331], [1.046, 4.691, 11.372], [5.372, 4.761, 14.574], [0.07, 4.94, 13.856], [0.492, 1.687, 17.886], [9.92, 7.046, 12.465], [5.091, 1.246, 17.542], [1.915, 2.272, 15.658], [5.31, 0.991, 15.848], [2.602, 9.365, 14.321], [3.179, 8.759, 18.568], [1.325, 7.332, 11.082], [4.333, 7.472, 15.072], [7.888, 4.25, 14.105], [9.487, 3.699, 13.735]]}, "run_times": ["melt and quench of 2 cells with the learned potential PET-MAD, 64 runs (169 atoms): 3,076 to 5,686 s each on 4 vCPUs (AMD EPYC, Intel Xeon).", "r²SCAN relaxation, 127 runs (169 atoms): 107 to 1,197 s each on 16 vCPUs (AMD EPYC, Intel Xeon).", "HSE06 single point, 4 runs (169 atoms): 589 to 665 s each on 16 vCPUs (AMD EPYC)."]}